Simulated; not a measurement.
{"material": "amorphous Si₇₆Zr₁₅Al₉ oxide", "nominal_atomic_percent": {"Al": 3.05, "O": 66.16, "Si": 25.72, "Zr": 5.08}, "how_its_cells_were_made": "The learned potential PET-MAD-S 1.6 cooled 6 melts of about 100 atoms (starting temperature 4000 to 4500 K) at 88 to 99 K/ps, with its pressure corrected to DFT's, to 45% of their starting temperature, and then to 300 K in a few ps. VASP, in r²SCAN+rVV10 without spin, then relaxed each glass's atoms and volume at 0 K. Springs kept the hot anions from pairing. So fast a quench leaves more disorder than a real glass has, and the composition may really crystallise or unmix.", "cell": "Number 2 of 6. One cell's values scatter about the glass's.", "atoms_in_the_cell": {"Al": 2, "O": 65, "Si": 26, "Zr": 5}, "structure": {"method": "A learned potential's quench, last relaxed in r²SCAN+rVV10 by our DFT code.", "cubic_cell_side_angstrom": 11.64, "positions_angstrom": {"Al": [[2.11, 1.25, 9.8], [8.1, 0.9, 9.46]], "O": [[9.24, 11.63, 10.33], [1.74, 8.09, 5.63], [1.66, 10.54, 6.68], [7.24, 6.85, 11.24], [5.01, 11.23, 11.36], [7.1, 3.06, 7.78], [0.15, 6.84, 9.34], [9.25, 4.55, 8.1], [7.39, 7.98, 8.78], [8.56, 11.23, 5.4], [6.03, 4.55, 0.43], [8.34, 7.82, 6.25], [7.49, 11.63, 0.88], [0.13, 9.77, 8.65], [6.29, 9.35, 6.76], [4.51, 8.65, 11.23], [5.48, 7.02, 2.14], [2.85, 1.23, 2.17], [2.54, 4.8, 5.57], [0.55, 11.59, 1.86], [3.17, 8.18, 2.95], [0.24, 6.0, 6.26], [10.72, 2.92, 11.25], [6.12, 2.24, 1.81], [9.79, 10.34, 2.06], [1.03, 0.64, 8.58], [0.7, 5.0, 11.4], [8.64, 2.26, 1.09], [3.24, 6.63, 9.91], [0.15, 3.53, 6.16], [6.45, 0.57, 9.41], [1.99, 0.46, 11.34], [2.82, 10.36, 1.56], [7.0, 9.43, 11.05], [7.02, 4.88, 9.63], [9.28, 5.53, 4.75], [11.11, 9.97, 0.05], [3.94, 9.58, 5.8], [0.64, 9.02, 2.27], [3.2, 6.72, 0.82], [5.29, 2.25, 11.02], [9.28, 8.52, 10.63], [3.68, 5.65, 3.27], [10.81, 11.39, 6.87], [8.65, 4.64, 11.62], [8.45, 2.68, 9.97], [1.15, 6.11, 3.85], [1.77, 4.59, 8.01], [3.77, 0.95, 9.36], [10.92, 7.88, 4.6], [8.69, 9.97, 7.73], [3.8, 3.48, 1.25], [5.89, 9.53, 1.74], [5.8, 8.42, 4.28], [7.74, 0.93, 3.31], [1.79, 8.47, 11.01], [6.01, 10.9, 4.61], [2.17, 3.56, 3.37], [8.96, 2.82, 5.85], [8.55, 0.93, 7.65], [2.06, 10.21, 4.11], [7.89, 7.97, 2.85], [6.73, 1.43, 5.72], [1.14, 2.85, 1.19], [1.57, 2.93, 10.19]], "Si": [[6.3, 8.28, 2.73], [2.17, 9.42, 2.7], [0.61, 7.09, 5.05], [7.25, 0.28, 4.68], [7.66, 8.75, 7.37], [2.06, 0.14, 1.24], [7.74, 8.11, 10.35], [3.2, 7.69, 11.13], [9.17, 3.11, 11.49], [5.09, 0.81, 10.24], [7.46, 1.32, 1.76], [9.24, 11.22, 6.87], [2.34, 9.61, 5.58], [7.79, 2.12, 6.67], [7.19, 5.25, 11.21], [3.87, 6.88, 2.27], [0.63, 3.4, 11.42], [7.99, 3.9, 8.84], [11.35, 10.22, 1.66], [5.47, 9.57, 5.37], [2.38, 5.03, 3.98], [5.52, 9.77, 0.16], [0.54, 11.04, 7.74], [5.29, 3.12, 0.72], [2.53, 2.79, 2.0], [1.26, 4.65, 6.53]], "Zr": [[1.58, 5.56, 9.7], [10.03, 4.43, 6.22], [9.02, 7.41, 4.45], [11.61, 8.62, 10.18], [8.95, 10.4, 0.16]]}}, "density": {"method": "The volume that VASP's r²SCAN+rVV10 gave after the learned potential's quench.", "known_error": "It was 4% from the measured density (root mean square) in 45 oxide glasses and dense films.", "caution": "Some of these results are doubtful; see the notes after them.", "g_per_cm3": 2.4, "notes_on_the_results": {"caution": ["In this cell, 9.1% of the volume lies over 2.2 Å from any atom, where another cell of this glass has 2%. Such holes can put the density, the conductivity and the dielectric constants far under a dense film's."]}}, "thermal_conductivity": {"method": "Calculated by the harmonic theory of Allen and Feldman, in r²SCAN+rVV10 without spin, by our plane-wave PAW DFT code. That relaxed the cell's atoms again at its volume, to 0.003 eV/Å, and found its force constants by perturbation theory, at 500 eV and Γ. They were interpolated to 4×4×4 wavevectors, with the long-ranged forces of the Born charges. A mode's diffusivity sums its couplings to the others by the heat flux, and we gave that sum's delta function a Gaussian's standard deviation of 1.5 meV, which is four spacings of the lower half of the modes. The modes have Bose–Einstein statistics, and the structure is frozen at every temperature. Anharmonicity, the long free paths of sound waves, any electrons' heat and a film's interfaces are left out.", "known_error": "It usually reads low, and it failed its check on films. For about 55 bulk oxide glasses at room temperature, it gave a median 0.8 of the measured value, and 0.65 to 1.1 for eight in ten. About a quarter of those were measured as diffusivities, which we multiplied by our own heat capacities. For 19 oxide and nitride films the median was 0.8 too, but that range was 0.5 to 1.6, and it predicted the changes between one laboratory's films no better than assuming none. In–Zn and In–Ga–Zn oxides read 0.45 to 0.75, and no oxide of Hf or Zr could be checked. Other temperatures are nearly unchecked, and the cold values can be much lower still, as Si₃N₄'s was at 100 K.", "at_300_k_w_per_m_k": 0.684, "along_x_y_and_z_at_300_k_w_per_m_k": [0.729, 0.622, 0.7], "by_temperature_w_per_m_k": {"100 K": 0.361, "150 K": 0.486, "200 K": 0.573, "250 K": 0.636, "300 K": 0.684, "400 K": 0.752, "500 K": 0.795, "600 K": 0.824}}, "dielectric_response": {"method": "Perturbation theory in r²SCAN+rVV10 by our DFT code, on a shifted 2×2×2 mesh, with the ions' part from the harmonic modes at Γ. One soft mode can dominate that part in a cell.", "known_error": "These weren't themselves checked against measurements. In 356 oxide cells both constants were a median 2% above those of a method in VASP, whose static constant erred by about 25% against measured oxides. That one was 1.6 to 1.8 times too high for five of nine films with much La or Zr, and only 0.4 to 0.6 of the four highest measured constants, those of Nb₂O₅, SrTa₂O₆, LaLuO₃ and a bismuth borate.", "electronic_dielectric_constant": 2.26, "static_dielectric_constant": 4.53, "mean_born_charges_e": {"Al": 2.72, "O": -1.68, "Si": 3.22, "Zr": 3.98}}, "run_times": ["r²SCAN+rVV10 relaxation, perturbation theory with a field and Allen–Feldman sums in our DFT code (98 atoms): 539 s on 16 vCPUs (AMD EPYC)."]}